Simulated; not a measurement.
{"property": "how strain changes a point defect's energies", "host": "θ-phase CuAl2", "formula": "CuAl2", "defect": "Y on a site of Al", "symbol": "Y_Al", "method": "Plane-wave PAW DFT, in a supercell of 96 sites with 6×6×6 k-points, Methfessel–Paxton smearing of 0.2 eV and the defect's own symmetry, at 0 K and without vibrations, dispersion or spin–orbit coupling. It started on that site and was rattled and relaxed, and no other site was searched. PBEsol relaxed the atoms to 0.005 eV/Å without strain, and to 0.01 at each strain of the series. r²SCAN and RPBE each moved the atoms again, without strain. Each method has its own lattice and elastic constants, and its cutoff's middle is 390 eV in PBEsol, 450 eV in r²SCAN and 390 eV in RPBE. Each relaxed cell was searched for lower electronic states of that symmetry. A strained one starts from the unstrained structure and magnetic order, so another form may come lower under strain. Dipoles come from the stress less the perfect supercell's, averaged over the defect's own symmetry.", "known_error": "On about 4×4×4 k-points the main method (PBEsol, or RPBE in Fe, Co and Ni) missed 63 measured volumes of solutes and vacancies in elemental metals by just over 25% of their mean size on average, with every clear sign right, which narrowly fails a mark that was set beforehand. It was worst in iron and for both vacancies that were checked, whose contractions came out about twice the measured ones. No compound was checked. The series' departures from straight lines depend on the k-mesh, and are unsure.", "definitions": "Strain and stress are positive in tension. The conventional cell's a lies along x and its b in the plane of x and y, and tensors are listed as xx, yy, zz, yz, xz and xy. The elastic dipole is minus the formation energy's slope in the strain, with the atoms' chemical potentials fixed. The relaxation volume is that energy's slope in the pressure, where 1 Å³ is 6.24 meV/GPa. It's the crystal's change of volume at a fixed number of sites. An atom's listed neighbours are only its nearest, and may leave out bonds that are over about a tenth longer. Under biaxial strain the crystal is a film on the named plane with a free face, and under uniaxial stress a bar along the named direction with free sides, both by linear elasticity.", "notes": ["In this host the slopes under biaxial strain or uniaxial stress may depend on the k-mesh. In three of eight repeats on a finer k-mesh in non-cubic metals, a single defect's slope under biaxial strain or uniaxial stress moved by 12 to 17%, while its volume held."], "host_crystal": {"space_group": "I4/mcm", "a_b_c_Å": {"PBEsol": [5.999, 5.999, 4.818], "r²SCAN": [6.001, 6.001, 4.8], "RPBE": [6.107, 6.107, 4.913]}, "volume_per_atom_Å3": {"PBEsol": 14.45, "r²SCAN": 14.4, "RPBE": 15.27}, "bulk_modulus_GPa": {"PBEsol": 109, "r²SCAN": 114, "RPBE": 94}, "elastic_constants_in_PBEsol_GPa": {"C11": 186, "C12": 78, "C13": 65, "C33": 194, "C44": 33, "C66": 54}}, "structure_in_PBEsol": {"point_group_within_0.04_Å": "mm2", "in_words": "One Y has 4 Cu at 2.88 Å and 9 Al at 2.89 to 3.17 Å, and lies 0.61 Å from a site of Al, which in the perfect crystal has 5 neighbours at a mean 2.59 Å. The host's other largest moves are Al by 0.80 Å.", "nearest_atoms_Å": ["Y 0.00 0.00 0.00", "Al -2.04 -2.04 0.00", "Cu -0.57 2.54 1.22", "Cu -0.57 2.54 -1.22", "Cu 2.54 -0.57 -1.22", "Cu 2.54 -0.57 1.22", "Al 0.47 -1.47 2.53", "Al -1.47 0.47 2.53", "Al -1.47 0.47 -2.53", "Al 0.47 -1.47 -2.53", "Al 1.61 -2.63 0.00", "Al -2.63 1.61 0.00", "Al 1.50 1.50 2.36", "Al 1.50 1.50 -2.36"]}, "Bader_charges_and_volumes_in_PBEsol": "Y +1.27 e and 15.7 Å³; the perfect host's Al +0.90 e and 11.9 Å³; the perfect host's Cu -1.81 e and 19.5 Å³", "elastic_dipole_eV": {"PBEsol": [5.4, 5.4, 15.4, 0.0, 0.0, -2.9], "r²SCAN": [6.5, 6.5, 19.2, 0.0, 0.0, -2.9], "RPBE": [5.4, 5.4, 14.8, 0.0, 0.0, -2.4]}, "relaxation_volume_Å3": {"PBEsol": 13.0, "r²SCAN": 15.3, "RPBE": 14.8}, "slopes_of_the_formation_energy": {"meV_per_%_of_biaxial_strain": {"(0 0 1)": {"PBEsol": -4, "r²SCAN": 0, "RPBE": -14}}, "meV_per_%_of_strain_under_uniaxial_stress": {"[1 0 0]": {"PBEsol": -1, "r²SCAN": 0, "RPBE": -4}}}, "agreement_of_the_methods": "Each of the defect's volumes and slopes has 3 methods. Of the 2 that aren't close to zero, they differ on the sign of 1 (the biaxial slope for the defect on (0 0 1)), and their range is a median 59% of the largest size.", "series_in_PBEsol": {"hydrostatic_pressure": {"volume_change_%": [-1.5, 0.0, 1.5], "pressure_GPa": [1.69, 0.0, -1.58], "defect": {"change_in_formation_energy_meV": [135, 0, -130], "mean_distance_from_Y_to_its_4_nearest_Cu_Å": [2.859, 2.875, 2.891]}}, "biaxial_strain_on_(0 0 1)": {"strain_%": [-2.0, -1.0, 0.0, 1.0, 2.0], "stress_GPa": [-4.53, -2.26, 0.0, 2.13, 4.16], "volume_change_per_unit_strain": 1.33, "defect": {"change_in_formation_energy_meV": [56, 14, 0, -3, -15], "mean_distance_from_Y_to_its_4_nearest_Cu_Å": [2.846, 2.861, 2.875, 2.883, 2.885]}}, "uniaxial_stress_along_[1 0 0]": {"strain_%": [-1.0, 0.0, 1.0], "stress_GPa": [-1.43, 0.0, 1.45], "volume_change_per_unit_strain": 0.44, "defect": {"change_in_formation_energy_meV": [4, 0, -1], "mean_distance_from_Y_to_its_4_nearest_Cu_Å": [2.871, 2.875, 2.877]}}}, "run_times": ["PBEsol relaxation, in the DFT code (96 atoms): 55 s on 32 vCPUs (AMD EPYC 9755).", "PBEsol relaxation and search for lower states of the perfect supercell, in the DFT code (96 atoms): 37 s on 32 vCPUs (AMD EPYC).", "PBEsol relaxation and search for lower states, in the DFT code (96 atoms): 295 s on 32 vCPUs (AMD EPYC 9755).", "PBEsol relaxations and searches for lower states under strain of the perfect supercell, in the DFT code, 3 runs (96 atoms): 70 to 139 s each on 32 vCPUs (AMD EPYC).", "PBEsol relaxations and searches for lower states under strain, in the DFT code, 3 runs (96 atoms): 639 to 986 s each on 32 vCPUs (AMD EPYC, Intel Xeon).", "r²SCAN relaxation and search for lower states of the perfect supercell, in the DFT code (96 atoms): 51 s on 32 vCPUs (AMD EPYC).", "r²SCAN relaxation and search for lower states, in the DFT code (96 atoms): 529 s on 32 vCPUs (AMD EPYC 9755).", "RPBE relaxation and search for lower states of the perfect supercell, in the DFT code (96 atoms): 33 s on 32 vCPUs (AMD EPYC).", "RPBE relaxation and search for lower states, in the DFT code (96 atoms): 1,194 s on 32 vCPUs (Intel Xeon)."]}